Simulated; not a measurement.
{"formula": "Ti4Au3Sn2", "space_group": "C2/m", "property": "electric field gradients and quadrupole couplings", "method": {"name": "r²SCAN", "program": "dft", "known_error": "These runs use the DFT code's usual PAW data, as the ground state did."}, "notes": ["The gradients are for atoms at rest. Vzz is the tensor's principal value of largest size. A coupling is the size of eQVzz/h, for the isotope's tabulated quadrupole moment Q (Stone, IAEA, INDC(NDS)-0833, 2021). A site's number counts its element's sites in the structure's order.", "Spin–orbit coupling is left out, which can move the gradients at and beside Au and Sn. In our tests it moved some heavy elements' by next to nothing, and Bi's in Bi₂Se₃ by over half.", "The gradients are those of the magnetic state, whose order, uneven filling of the orbitals or slight distortion can give a site a gradient or an asymmetry that the structure's symmetry forbids. Where it makes a site's atoms differ, the largest is given. An NQR line leaves out the hyperfine field of that order, which would split it.", "The remaining notes are on the crystal's structure and ground state.", "r²SCAN can give a metal moments that are too large, or that the real one lacks, and can choose the wrong order."], "caution": "Some of these results are doubtful; see the notes after them.", "values": {"sites": {"Ti1": {"Vzz_1e21_V_per_m2": -1.85, "asymmetry": 0.77, "isotope": "49Ti", "quadrupole_coupling_size_MHz": 11.0, "highest_NQR_line_MHz": 2.21}, "Ti2": {"Vzz_1e21_V_per_m2": -0.95, "asymmetry": 0.87, "isotope": "49Ti", "quadrupole_coupling_size_MHz": 5.65, "highest_NQR_line_MHz": 1.11}, "Au1": {"Vzz_1e21_V_per_m2": -30.0, "asymmetry": 0.12, "Vzz_axis": "at 87° to its shortest bond (to Sn)", "isotope": "197Au", "quadrupole_coupling_size_MHz": 397, "highest_NQR_line_MHz": 199}, "Au2": {"Vzz_1e21_V_per_m2": 6.67, "asymmetry": 0.95, "Vzz_axis": "at 72° to its shortest bond (to Au)", "isotope": "197Au", "quadrupole_coupling_size_MHz": 88.2, "highest_NQR_line_MHz": 50.2}, "Sn": {"Vzz_1e21_V_per_m2": -19.6, "asymmetry": 0.65}}}, "structure": {"cell": {"a": 9.275, "b": 4.095, "c": 9.024, "beta": 109.33}, "sites": [["Ti", "4i", 0.0059, 0, 0.3389], ["Ti", "4i", 0.3349, 0, 0.112], ["Au", "2a", 0, 0, 0], ["Au", "4i", 0.3377, 0, 0.4336], ["Sn", "4i", 0.334, 0, 0.7794]], "relaxed_in": "r²SCAN", "starting_structure": "a calculated one from the Alexandria database"}, "ground_state": {"method": "r²SCAN", "program": "dft", "energy_above_hull_meV_per_atom": 48, "magnetic_order": "antiferromagnetic"}, "notes_on_the_results": {"notes": ["By Löwdin's projections in the DFT code, Au1's d orbitals hold 9.57 electrons, and dxy + dx²−y² − (dxz + dyz)/2 − dz² is +0.02, with z along the axis of Vzz; Au2's d orbitals hold 9.60 electrons, and dxy + dx²−y² − (dxz + dyz)/2 − dz² is −0.02, with z along the axis of Vzz. These counts move charge from anions to cations, so they compare only between sites with like neighbours, and to about 0.03 electron. A positive imbalance makes Vzz more positive, but uneven p orbitals, which aren't counted, often outweigh it.", "The gradient at Au1 and Au2 is less sure than the known error says. Those of linear gold(I) were 11 to 38% too small, and those of square-planar gold(III) up to 1.9 mm/s off, most of all where the measured one is near zero.", "At Ti1, Ti2 and Sn, a coarser mesh of k-points may change the gradient by up to a quarter, or by 0.04 × 10²¹ V/m² where it is small.", "Where the asymmetry is near 1, Vzz's sign and axis say little."]}, "run_times": {"this_property": ["r²SCAN single point with electric field gradients (18 atoms, 648 k-points, spin-polarised): 2.8 min on 16 vCPUs (Intel Xeon).", "r²SCAN single point with electric field gradients on a coarser k-mesh as a check (18 atoms, 288 k-points, spin-polarised): 2.0 min on 16 vCPUs (Intel Xeon).", "r²SCAN single point (18 atoms, 288 k-points, spin-polarised): 77 s on 16 vCPUs (AMD EPYC).", "Together these used 97 vCPU-minutes."]}}